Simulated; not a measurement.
{"material": "amorphous Ge₂₄As₁₄Sb₆Te₅₆", "family": "selector and phase-change alloys", "design": {"base": "Te", "second": "Sb", "second_percent": 6, "third": "As", "third_percent": 14, "fourth": "Ge", "fourth_percent": 24}, "nominal_atomic_percent": {"As": 14.0, "Ge": 24.0, "Sb": 6.0, "Te": 56.0}, "method": "One cell of this glass, which learned potentials quenched from the melt and DFT then relaxed. One cell's values scatter about the glass's. The melts were cooled under a load, which was chosen to bring six trial glasses near their measured densities. So fast a quench leaves more disorder than a real glass has, and the composition may really crystallise or unmix. VASP then calculated the cells in r²SCAN+rVV10 at one k-point, without spin. A cell counts as relaxed if no force is over 0.15 eV/Å. A learned potential proposes how the ions follow a strain or a field, and directions in which it slides are pinned. That can leave one cell's modulus a fifth too high. The moduli are Voigt's averages, an upper bound. Neighbours are counted within 0.4 Å of the sum of their covalent radii but not across four-membered rings, and their means are over the atoms. The mean bond length averages each kind of bond's median. The formation energy is from the elements' crystals and molecules, whose runs had their own cutoff and k-meshes, with no correction. The electrons' responses are plain r²SCAN's. The spectrum is of independent electrons on a finer mesh, with the empty bands raised by HSE06's shift. Tauc's line is fitted where α is 100,000 to 400,000 per cm. The index is at 1550 nm, from that spectrum alone. The index leaves out the defects' absorption, below the Tauc gap or under 0.25 eV in r²SCAN. A nearly gapless cell's index can be a fifth from the others'.", "check_against_measurements": {"summary": "Against measurements on chalcogenide films and glasses, this method's mean error, and its root-mean-square error in a change, were: density 3% low and 4% (32 cases, and 1 with no value); Young's modulus 14% low and 20% (32 cases); index 7% high and 11% (18 cases); dielectric constant κ 4% high and 24% (8 cases, and 2 with no value); Tauc gap 22% low and 29% (27 cases). Over amorphous materials of all sorts, they were 1% high and 2% for 50 bond lengths, and 1% high and 13% for 53 coordination numbers. Between like materials the Tauc gap did no better than predicting no change. There were too few cases to judge dielectric constant κ. No formation energy or thermal conductivity was compared.", "properties": {"density": {"bar": "met", "least_change_taken_as_resolved": "10%"}, "Young's modulus": {"bar": "missed, with an error in a change of 20%, against a bar of 13% and 44% for predicting no change", "least_change_taken_as_resolved": "22%"}, "refractive index": {"bar": "missed, with an error in a change of 11%, against a bar of 3.5% and 22% for predicting no change", "least_change_taken_as_resolved": "13%"}, "mean bond length": {"bar": "missed, with an error in a change of 2.7% among films, against a bar of 2% and 22% for predicting no change", "least_change_taken_as_resolved": "4%"}, "mean coordination number": {"bar": "missed, with an error in a change of 13% (15% among films), against a bar of 10% and 69% for predicting no change", "least_change_taken_as_resolved": "17%"}}, "failed": {"Tauc gap, between like materials": "an error in a change of 29%, against a bar of 9% and 24% for predicting no change"}}, "atoms_in_the_cell": {"As": 14, "Ge": 24, "Sb": 6, "Te": 56}, "density_g_per_cm3": 5.336, "youngs_modulus_gpa": 21.491, "mean_coordination": 2.72, "mean_bond_length_angstrom": 2.68, "formation_energy_ev_per_atom": 0.072, "static_dielectric_constant": 22.772, "refractive_index": 4.329, "tauc_gap_ev": 0.624, "bulk_modulus_gpa": 17.104, "shear_modulus_gpa": 8.326, "electronic_dielectric_constant": 14.78, "hse06_gap_between_levels_at_gamma_ev": 0.728, "failures": [], "structure_from_the_learned_potential": {"cubic_cell_side_angstrom": 14.783, "positions_angstrom": {"As": [[3.201, 8.931, 11.649], [14.446, 5.123, 7.698], [7.731, 2.879, 4.302], [12.743, 3.271, 7.594], [6.592, 10.102, 1.108], [11.605, 4.14, 10.232], [3.613, 9.291, 9.22], [8.345, 2.406, 12.871], [0.879, 13.678, 6.366], [1.759, 7.678, 8.735], [12.668, 10.319, 1.621], [2.225, 6.708, 10.94], [8.326, 4.757, 11.955], [10.243, 12.346, 4.393]], "Ge": [[1.19, 10.326, 11.477], [3.841, 8.098, 2.96], [6.252, 2.119, 11.61], [5.684, 7.645, 6.484], [3.06, 11.103, 14.588], [12.791, 3.025, 2.133], [8.452, 5.265, 3.778], [14.733, 1.386, 13.944], [9.85, 2.523, 5.505], [11.763, 2.134, 12.678], [14.422, 12.412, 14.054], [11.57, 10.351, 3.8], [11.841, 14.234, 6.435], [2.614, 2.588, 7.235], [3.9, 12.25, 4.26], [6.912, 11.729, 6.436], [7.089, 14.046, 2.246], [6.021, 2.361, 0.334], [13.775, 13.735, 10.916], [5.353, 13.804, 13.888], [13.037, 6.054, 9.556], [11.859, 6.625, 2.685], [11.96, 10.636, 10.574], [0.401, 7.173, 2.51]], "Sb": [[7.442, 10.826, 13.384], [1.676, 1.897, 2.061], [9.388, 8.004, 10.624], [4.178, 4.505, 4.492], [0.79, 9.371, 5.676], [8.278, 8.004, 0.736]], "Te": [[1.363, 3.838, 9.194], [0.022, 9.585, 9.279], [13.389, 12.711, 1.794], [0.952, 3.664, 14.578], [1.674, 14.498, 0.155], [13.156, 10.816, 5.822], [14.762, 9.719, 13.703], [5.778, 4.953, 14.344], [10.6, 4.578, 1.667], [9.274, 10.803, 10.21], [7.162, 7.998, 12.784], [11.345, 4.74, 12.851], [2.553, 5.882, 1.915], [4.472, 2.028, 2.545], [13.7, 1.441, 5.876], [12.895, 12.943, 8.619], [1.365, 9.635, 2.877], [5.615, 4.613, 11.291], [2.492, 11.495, 6.671], [5.747, 7.784, 9.075], [6.017, 13.835, 5.162], [6.375, 6.172, 2.265], [7.558, 5.885, 6.321], [3.277, 6.953, 5.812], [4.71, 11.741, 12.402], [11.335, 1.23, 3.687], [9.804, 0.857, 7.44], [7.452, 13.559, 10.003], [11.032, 4.751, 6.19], [10.372, 10.243, 14.567], [1.585, 3.483, 5.017], [5.678, 11.89, 8.752], [6.056, 9.745, 4.945], [2.528, 0.103, 8.027], [4.46, 12.905, 1.412], [1.521, 12.936, 11.296], [11.497, 8.523, 12.559], [9.883, 1.088, 11.232], [5.046, 3.486, 7.045], [9.474, 11.347, 6.749], [8.759, 1.606, 2.232], [9.162, 4.634, 9.46], [13.725, 6.278, 4.491], [12.27, 1.035, 0.28], [12.062, 12.719, 12.608], [10.042, 8.175, 3.781], [13.394, 7.06, 0.629], [14.078, 1.594, 11.315], [14.526, 6.281, 11.753], [4.383, 8.82, 0.267], [1.846, 14.025, 3.949], [8.779, 11.951, 2.274], [7.878, 13.959, 14.175], [6.302, 1.211, 9.216], [4.254, 1.314, 13.131], [11.622, 7.973, 8.561]]}}, "structure_relaxed_by_dft": {"cubic_cell_side_angstrom": 14.918, "positions_angstrom": {"As": [[3.295, 8.772, 11.708], [14.334, 5.052, 7.844], [7.896, 2.814, 4.138], [12.655, 3.196, 7.804], [6.538, 10.059, 1.219], [11.422, 4.427, 10.489], [3.709, 9.02, 9.279], [8.227, 2.484, 12.938], [1.077, 13.914, 6.159], [1.882, 7.35, 8.85], [12.702, 10.338, 1.546], [2.093, 6.551, 11.18], [8.13, 4.795, 11.998], [10.437, 12.491, 4.391]], "Ge": [[1.316, 10.167, 11.475], [3.882, 8.209, 3.071], [6.131, 1.93, 11.687], [5.836, 7.7, 6.54], [3.073, 11.244, 14.764], [13.049, 3.195, 2.002], [8.487, 5.264, 3.642], [14.757, 1.295, 13.954], [9.95, 2.455, 5.47], [12.074, 2.654, 12.516], [14.828, 12.372, 14.158], [11.686, 10.416, 3.797], [11.962, 14.196, 6.56], [2.462, 2.659, 7.47], [4.049, 12.461, 4.449], [7.163, 11.775, 6.705], [7.26, 14.318, 2.183], [6.196, 3.799, 0.234], [14.179, 13.62, 10.912], [5.311, 13.952, 14.08], [12.969, 6.211, 9.634], [11.968, 6.746, 2.903], [12.341, 10.596, 10.848], [0.407, 7.334, 2.619]], "Sb": [[7.427, 10.883, 13.674], [1.864, 2.32, 1.746], [9.577, 8.212, 10.837], [4.183, 4.527, 4.781], [0.851, 9.521, 5.828], [8.268, 7.982, 0.71]], "Te": [[1.152, 3.916, 9.424], [0.231, 9.376, 9.195], [13.648, 12.699, 1.644], [1.022, 3.596, 14.245], [1.522, 14.722, 0.362], [13.389, 11.003, 5.704], [0.078, 9.661, 13.74], [4.425, 5.192, 13.686], [10.772, 4.71, 1.791], [9.705, 10.991, 10.328], [7.185, 8.115, 12.954], [10.759, 5.074, 12.994], [2.54, 5.959, 2.154], [4.684, 2.384, 2.067], [13.662, 1.457, 5.994], [13.268, 12.88, 8.607], [1.531, 9.77, 2.992], [5.199, 4.361, 11.154], [2.519, 11.733, 6.787], [5.941, 7.618, 9.128], [6.119, 13.862, 5.53], [6.438, 5.97, 1.969], [7.451, 5.699, 6.164], [3.374, 7.085, 5.894], [4.845, 11.741, 12.647], [11.683, 1.365, 3.699], [9.777, 0.662, 7.321], [7.711, 13.674, 10.152], [10.989, 4.691, 6.419], [10.46, 10.485, 0.005], [1.544, 3.559, 5.206], [6.099, 11.689, 9.103], [6.206, 9.884, 5.13], [2.02, 0.206, 8.318], [4.533, 12.966, 1.487], [1.748, 12.712, 11.19], [11.635, 8.733, 12.853], [10.015, 1.273, 11.457], [4.958, 3.394, 7.299], [9.782, 11.468, 6.792], [9.055, 1.587, 2.105], [8.981, 4.71, 9.511], [13.89, 6.649, 4.72], [12.267, 1.356, 0.129], [12.499, 12.779, 12.723], [10.081, 8.29, 3.886], [13.508, 6.916, 0.799], [14.69, 1.21, 11.316], [14.441, 6.487, 11.837], [4.316, 8.904, 0.318], [2.624, 14.774, 4.246], [8.706, 12.016, 2.486], [7.838, 14.208, 14.391], [6.384, 1.028, 9.259], [4.077, 1.04, 13.026], [11.657, 8.206, 8.658]]}}, "run_times": ["melt and quench on a learned NEP in LAMMPS, and an anneal on PET-MAD-S 1.6, 6 runs (100 atoms): 1,176 to 1,592 s each on 4 vCPUs (AMD EPYC).", "r²SCAN+rVV10 relaxation in VASP, 6 runs (100 atoms): 568 to 1,984 s each on 16 vCPUs (AMD EPYC, Intel Xeon).", "r²SCAN response to a field in VASP, with no result, 2 runs: 117 to 8,445 s each on 16 vCPUs (AMD EPYC).", "r²SCAN+rVV10 elastic constants in VASP, 6 runs (100 atoms): 879 to 2,001 s each on 16 vCPUs (AMD EPYC).", "HSE06 levels in VASP, 4 runs (100 atoms): 229 to 313 s each on 16 vCPUs (AMD EPYC).", "r²SCAN optical spectrum in VASP, 4 runs (100 atoms): 479 to 1,004 s each on 16 vCPUs (AMD EPYC, Intel Xeon).", "r²SCAN response to a field in VASP, 2 runs (100 atoms): 2,780 to 3,408 s each on 16 vCPUs (AMD EPYC, Intel Xeon).", "r²SCAN+rVV10 force constants in VASP, 2 runs (100 atoms): 700 to 1,342 s each on 16 vCPUs (AMD EPYC)."]}